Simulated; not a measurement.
{"fragment": "CH3C(C)O", "formula": "C3H3O", "face": "Cu(111)", "about": "Part of a network of reactions for the thermal atomic layer deposition of Cu on itself. The slab was cut from the crystal at rev-vdW-DF2's lattice (a = 3.608 Å), and is 6.2 Å thick, with its lowest 50% of atoms held. In rev-vdW-DF2's tests of this slab with Cl, CO and an adatom, a finer k-mesh than the energies' moved an energy of adsorption by up to 0.02 eV (1.4%), a wider cell (where the site was the same) by 0.03 eV (2.2%), and more held layers by 0.04 eV (3.0%), where the percentages are of those energies' mean size.", "method": "Plane-wave PAW DFT. rev-vdW-DF2 made the structures and vibrations, from starts that learned potentials proposed, and r²SCAN+rVV10, optB88-vdW and RPBE are single points on those structures. optB88-vdW is close kin to rev-vdW-DF2, so their agreement shows little, and RPBE has no dispersion, so it binds large fragments too weakly. A star marks what is adsorbed. Each fragment is alone in its cell on a clean face, where a film that grows is crowded and rough. Energies are electronic, with no zero-point energy unless they say so. The slab is Cu64, with its lowest 32 atoms held, in a cell of 0.90 nm² by 25 Å, with a dipole correction. Its k-mesh is 2×2 shifted for structures and 4×4 shifted for energies, which are extrapolated from a Gaussian smearing of 0.2 eV. Each energy had a search for lower electronic states. rev-vdW-DF2's also tested for a magnet, and the other methods have spin only where it found one. Free molecules and solids were relaxed in rev-vdW-DF2 too, in cells and meshes of their own, and each method has one cutoff for them and the slab. Atoms count as bonded within 1.22 times the sum of their covalent radii plus 0.1 Å, and hollows of different stacking aren't told apart. Wavenumbers are with the slab held still, so by the reduced mass the stretch of a bond to one of its atoms is too low, by up to about half where that atom is much the lighter.", "search": "The learned potential PET-MAD relaxed 112 starts, which were made by docking it at random sites. It then tried 64 changes to the lowest. Another learned potential relaxed 144 more starts. DFT relaxed 5 of the proposed structures.", "known_errors": ["Against 9 binding energies of H, O and small molecules on Ru, Rh and Ir, derived from measurements, the mean absolute error was 0.33 eV (29% of the mean size) in rev-vdW-DF2, 0.49 (43%) in r²SCAN+rVV10, 0.33 (29%) in optB88-vdW and 0.29 (25%) in RPBE. In rev-vdW-DF2, all of them were too strong. RPBE's error is mostly that of NH₃ and two alkanes, which it binds too weakly or not at all. In rev-vdW-DF2, 7 differences between them of over 0.2 eV (0.61 on average) were 25% off, and 100% had the right sign. So rev-vdW-DF2 missed our pass mark (0.2 eV and 25%, with differences under 50% off and 85% right in sign). Trends between faces are barely tested. No measured case had a halogen, a precursor or a large ligand, or was on Mo or a compound.", "A random 75 early fragments were searched again, about three times as hard and from another seed. In rev-vdW-DF2 that found a state over 0.1 eV lower (3% of a mean formation energy) in 6 of them, by at most 0.8 eV. The larger ones among them had had about 50 to 65 starts on PET-MAD, where later ones have 112."], "first_starts_that_became_something_else_on_PET-MAD": {"cyclo[C(CH3)CO]*": 2}, "formation_energy_eV": {"reaction": "3 CH4(g) + H2O(g) → CH3C(C)O* + 5.5 H2(g)", "rev-vdW-DF2": 4.53, "r²SCAN+rVV10": 4.75, "optB88-vdW": 4.46, "RPBE": 5.62, "range": "1.16 eV, 24% of their mean size (0.29 eV without RPBE)", "signs": "agree"}, "in_rev-vdW-DF2": {"bonded": "C to 3 Cu; O to 1 Cu", "bonds_to_the_slab_Å": {"C1–Cu(s)": [1.92, 1.93, 1.95], "O7–Cu(s)": [2.07]}, "own_bonds_Å": {"C1–C2": 1.42, "C2–C3": 1.5, "C3–H4": 1.1, "C3–H5": 1.1, "C3–H6": 1.1, "C2–O7": 1.28}, "bader_charge_e": -0.78, "bader_charges_e": {"C1": -0.59, "C2": 0.78, "C3": 0.02, "H4": 0.04, "H5": 0.04, "H6": 0.02, "O7": -1.09}, "work_function_eV": {"clean": 5.02, "with_it": 4.7}, "d_band_centre_of_the_bonded_atoms_when_clean_eV": -2.44, "largest_move_of_a_slab_atom_Å": 0.21, "wavenumbers_cm-1": "36 49 120 125 221 251 391 501 560 582 895 974 989 1261 1330 1345 1417 1423 2949 3011 3051", "poses_and_their_eV_above_it_on_the_structures_mesh": [["C to 3 Cu; O to 1 Cu", 0.0], ["C to 3 Cu; O to 1 Cu", 0.03], ["C to 3 Cu; O to 1 Cu", 0.05]], "structure_Å": "C1 0.00 0.00 1.18; C2 0.03 0.85 2.32; C3 0.10 0.27 3.71; H4 -0.79 0.60 4.28; H5 0.98 0.68 4.22; H6 0.14 -0.82 3.69; O7 0.00 2.13 2.20; Cu(s) -1.41 0.49 -0.04; Cu(s) -0.02 -1.69 0.21; Cu(s) 1.39 0.49 -0.06; Cu(s) -0.01 2.69 0.21"}, "run_times": ["a search for a fragment's poses with the learned potential PET-MAD (71 atoms): 318 s on 16 vCPUs (AMD EPYC).", "relaxations with a learned potential, and not DFT (71 atoms): 14 s on one shared H100.", "rev-vdW-DF2 relaxation of a slab, 6 runs (64 to 71 atoms): 33 to 549 s each on 16 vCPUs (AMD EPYC, Intel Xeon).", "rev-vdW-DF2 single point on a slab, with a search for lower electronic states, 3 runs (64 to 71 atoms): 22 to 619 s each on 16 vCPUs (AMD EPYC, Intel Xeon).", "r²SCAN+rVV10 single point on a slab, with a search for lower electronic states, 2 runs (64 to 71 atoms): 210 to 362 s each on 16 vCPUs (AMD EPYC, Intel Xeon).", "optB88-vdW single point on a slab, with a search for lower electronic states, 2 runs (64 to 71 atoms): 73 to 234 s each on 16 vCPUs (Intel Xeon).", "RPBE single point on a slab, with a search for lower electronic states, 2 runs (64 to 71 atoms): 50 to 72 s each on 16 vCPUs (AMD EPYC, Intel Xeon).", "rev-vdW-DF2 force constants of an adsorbate by finite differences in the DFT code, 2 runs (71 atoms): 256 to 390 s each on 16 vCPUs (AMD EPYC)."]}